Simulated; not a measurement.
{"formula": "NiPdAg", "space_group": "P4/nmm", "property": "orbital make-up of the electronic states", "method": {"name": "r²SCAN, with Löwdin's projections of the states", "program": "our DFT code", "known_error": "In our tests on 61 crystals, our DFT code and VASP agreed within 0.05 eV on a centre and 1 point on a share nine times in ten, but another choice of orbitals often changes a share by 10 to 60% of itself, and typically moves a centre by 0.1 eV, or by 0.3 for an early metal's d and 0.7 for a metal's p."}, "notes": ["Our DFT code projects the states on free atoms' orbitals, made orthogonal by Löwdin's method, and our own script averages over energy, so counts and shares are approximate.", "A shell's centre is the mean energy of the middle 80% of its filled states, over all its element's atoms, and its marks are the means around their 10% and 90% points. Its count includes its share of the bonds, so a formally empty shell has one too.", "Energies are from the Fermi level, and states are counted down to −12 eV. A shell may have gaps between its marks, so its centre is a mean and needn't be a level. Weight in a distant band can pull a mark far out, and the centre too.", "Densities of states are of both spins, and are converged to about 5%, except beside narrow peaks and in dips. Those at the Fermi level are averaged over about 0.1 eV, so beside a steep edge they take in its tail.", "The rest of the states lies in shells that aren't named, such as most elements' outer s, or in no orbital, as between the atoms. Most metals' empty p shells aren't projected on, so their neighbours' counts and shares take in part of that weight.", "The remaining notes are on the crystal's structure and ground state.", "r²SCAN can give a metal moments that are too large, or that the real one lacks, and can choose the wrong order."], "caution": "The crystal's structure or ground state is in some doubt; see the notes after the results.", "values": {"filled_shells": {"Ni 3d": {"electrons_per_atom": 8.8, "centre_eV": -1.98, "lower_mark_eV": -4.0, "upper_mark_eV": -0.5}, "Pd 4d": {"electrons_per_atom": 9.4, "centre_eV": -2.66, "lower_mark_eV": -4.8, "upper_mark_eV": -0.9}, "Ag 4d": {"electrons_per_atom": 9.9, "centre_eV": -4.62, "lower_mark_eV": -6.0, "upper_mark_eV": -3.0}}, "states_at_the_fermi_level_per_eV_per_atom": 0.54, "mean_states_per_eV_per_atom_in_ranges_from_the_fermi_level": {"−1.5 to 0 eV": 1.52, "−0.3 to 0 eV": 0.64, "0 to 0.3 eV": 0.52, "0 to 1.5 eV": 0.44}, "shares_at_the_fermi_level_percent": {"Ni 3d": 48, "Pd 4d": 22, "Ag 4d": 3, "the rest": 27}, "states_at_the_fermi_level_per_eV_per_atom_of_its_element": {"Ni 3d": 0.77, "Pd 4d": 0.36, "Ag 4d": 0.049}}, "structure": {"origin_choice": 2, "cell": {"a": 2.797, "c": 10.93}, "sites": [["Ni", "2c", 0.25, 0.25, 0.0618], ["Pd", "2c", 0.25, 0.25, 0.7858], ["Ag", "2c", 0.25, 0.25, 0.4022]], "relaxed_in": "r²SCAN", "starting_structure": "a calculated one from the Alexandria database"}, "ground_state": {"method": "r²SCAN", "program": "our DFT code", "energy_above_hull_meV_per_atom": 51, "magnetic_order": "ferromagnetic", "kind_of_order_is_decided_in_this_method": false}, "notes_on_the_results": {"notes": ["Within 1.5 eV of the Fermi level the density of states, per eV and atom and averaged over about 0.1 eV, is highest (2.09) at −1.15 eV. It stays above half of that from −2.58 to −0.33 eV, which reaches beyond those 1.5 eV. Within 1.5 eV of the Fermi level it is lowest (0.26) at +1.20 eV.", "The remaining notes are on the crystal's structure and ground state.", "The magnetic order is undecided, since the lowest states are too close to rank with confidence."]}, "run_times": {"this_property": ["Our DFT code, r²SCAN single point with density of states (6 atoms, 676 k-points, 3,174-point k-mesh for the density of states, spin-polarised): 30 s on 16 vCPUs (AMD EPYC)."]}}